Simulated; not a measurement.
{"formula": "NaPbBr2Cl", "space_group": "Cmcm", "property": "spin–orbit splittings at the band edges", "method": {"name": "r²SCAN with spin–orbit coupling", "program": "dft", "known_error": "In our tests on 11 semiconductors with no atom heavier than tellurium, r²SCAN's split-off energies were typically 5% under the measured ones (in Carrier and Wei, arXiv:cond-mat/0403409), while its gaps are usually too narrow, and its spin splittings have had only one test against measurement (Sakano et al., arXiv:1205.3005)."}, "notes": ["The bands, and so the gap, were made self-consistent with spin–orbit coupling, with no atom moved.", "The crystal has an inversion, which with time reversal keeps every level twofold, so no band's spins are split.", "Coordinates of k are in the reciprocal axes of the conventional cell.", "The remaining notes are on the crystal's structure and ground state.", "Without spin–orbit coupling, the gap in r²SCAN+rVV10 of a halide of Tl or Pb is typically about 10% too narrow.", "With spin–orbit coupling a gap in r²SCAN+rVV10 is usually too narrow, so it needn't be nearer the real one than the gap without."], "values": {"r²SCAN_gap_without_the_coupling_eV": 3.72, "r²SCAN_gap_with_the_coupling_eV": 3.12, "valence_top_at": "near k = (0.15, 0, 0.12)", "conduction_bottom_at": "zone-boundary point k = (0, 1, 0)", "valence_spin_splitting_meV": 0, "valence_spin_splitting_coefficient_α_eV_Å": 0, "conduction_spin_splitting_meV": 0, "conduction_spin_splitting_coefficient_α_eV_Å": 0}, "structure": {"cell": {"a": 4.189, "b": 13.649, "c": 9.604}, "sites": [["Na", "4a", 0, 0, 0], ["Pb", "4c", 0, 0.2643, 0.25], ["Br", "8f", 0, 0.3549, 0.5606], ["Cl", "4c", 0, 0.9097, 0.25]], "relaxed_in": "r²SCAN+rVV10", "starting_structure": "a calculated one from the Alexandria database"}, "ground_state": {"method": "r²SCAN+rVV10", "program": "dft", "energy_above_hull_meV_per_atom": 12, "magnetic_order": "none"}, "notes_on_the_results": {"notes": ["Without the coupling, neither edge is a threefold level that lies clear of the other bands, so no split-off energy is given."]}, "run_times": {"this_property": ["r²SCAN single point, 2 runs (10 atoms): 7 s (48 k-points) and 14 s (144 k-points) on 4 vCPUs (Intel Xeon).", "r²SCAN single point with band energies, 2 runs (10 atoms, 48 k-points): 10 s (bands at 18 k-points) and 16 s (bands at 63 k-points) on 4 vCPUs (Intel Xeon).", "r²SCAN+SOC single point with band energies (10 atoms, 48 k-points, with a search for the band edges over many further k-points): 12 s on 16 vCPUs (Intel Xeon).", "Together these used 6.3 vCPU-minutes."]}}